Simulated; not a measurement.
{"formula": "Y6NiS5", "space_group": "C2/m", "property": "Bader charges", "method": {"name": "r²SCAN, with Bader's analysis of the density", "program": "our DFT code", "known_error": "In our tests on over 100 crystals, our DFT code's and VASP's mean charges of an element differed by 0.01 e in the median, and by about 0.3 e at most, in perchlorates, where our DFT code's match a calculation with all the electrons."}, "notes": ["A Bader charge is not an oxidation state: in a salt it's usually smaller, and in an alloy it also counts how the atoms share the space.", "Our own script averages the atoms' charges, and gives any maximum of the density on a bond between two like atoms of a non-metal or metalloid to those atoms.", "Electrons between the atoms, as in an electride, count as an atom's unless the density has a maximum there."], "values": {"mean_charges_e": {"Y": 1.73, "Ni": -2.31, "S": -1.61}, "mean_basin_volumes_Å3": {"Y": 15.4, "Ni": 28.9, "S": 27.3}}, "structure": {"cell": {"a": 6.821, "b": 11.805, "c": 6.805, "beta": 109.74}, "sites": [["Y", "4i", 0.241, 0, 0.756], ["Y", "8j", 0.2398, 0.1606, 0.2406], ["Ni", "2a", 0, 0, 0], ["S", "2d", 0, 0.5, 0.5], ["S", "4g", 0, 0.3342, 0], ["S", "4h", 0, 0.1739, 0.5]], "relaxed_in": "r²SCAN", "starting_structure": "a calculated one from the Alexandria database"}, "ground_state": {"method": "r²SCAN", "program": "our DFT code", "energy_above_hull_meV_per_atom": 0, "magnetic_order": "none"}, "run_times": {"this_property": ["Our DFT code, r²SCAN single point with Bader charges (12 atoms, 360 k-points): 24 s on 16 vCPUs (AMD EPYC)."]}}